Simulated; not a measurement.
{"step": "HN(CH3)2* → N(CH3)2* + H*", "covered_by": "Al*, 24 in the cell, or 17.5 a nm²", "face": "γ-TiAl(110)", "about": "Part of a network of reactions for the thermal atomic layer deposition of TiAl on itself. The slab was cut from the crystal at rev-vdW-DF2's lattice (a = 2.808, c = 4.064 Å), and is 8.4 Å thick, with its lowest 57% of atoms held and Al outermost. Its indices are those of the usual four-atom cell, whose a is √2 times that one. In rev-vdW-DF2 it had the lowest surface energy, by only 1 to 3%, of 8 endings of 5 low-index faces that aren't polar, each in its smallest cell, at chemical potentials midway between those of the film's equilibria with its two neighbouring solids. In rev-vdW-DF2's tests of this slab with Cl, CO and an adatom, a finer k-mesh than the energies' moved an energy of adsorption by up to 0.02 eV (1.3%), a wider cell (where the site was the same) by 0.02 eV (1.4%), and more held layers by 0.09 eV (6.0%), where the percentages are of those energies' mean size. The film is taken to be this form of the crystal, though it may grow in another, or be amorphous. The clean slab has no moment in rev-vdW-DF2, but r²SCAN+rVV10 has a magnetic state that is 5 meV an atom lower, which isn't used.", "method": "Plane-wave PAW DFT in our DFT code. rev-vdW-DF2 made the structures and vibrations, from starts that learned potentials proposed, and r²SCAN+rVV10, optB88-vdW and RPBE are single points on those structures. optB88-vdW is close kin to rev-vdW-DF2, so their agreement shows little. RPBE has no dispersion, so it binds large fragments too weakly, to the slab and to each other. A star marks what is adsorbed. Energies are electronic, with no zero-point energy unless they say so. PET-MAD ran with D3 dispersion. The slab is Al48Ti36, with its lowest 48 atoms held, in a cell of 1.37 nm² by 27.5 Å, with a dipole correction. Its k-mesh is 2×2 shifted for structures and 3×3 for energies, which are extrapolated from a Gaussian smearing of 0.2 eV. Each energy had a search for lower electronic states. rev-vdW-DF2's also tested for a magnet, and the other methods have spin only where it found one. In a bond or a structure the slab's atoms are marked (s) and the layer's (l), and z is from the slab's highest atom under the layer alone. Atoms count as bonded within 1.22 times the sum of their covalent radii plus 0.1 Å, and hollows of different stacking aren't told apart. Wavenumbers are with the slab held still, so by the reduced mass the stretch of a bond to one of its atoms is too low, by up to about half where that atom is much the lighter. The layer is held still too, so the stretch of a heavy atom's bond to one of its light atoms can be several times too low. The layer serves as the surface. Its atoms stay near their places in the lowest arrangement found in which all touch the slab, and none of the slab's moves by over about 1.8 Å. Each energy is taken against that layer alone. Whatever the equation names is added to the whole layer. Whether such a layer would form, or last at a process's temperature, isn't tested here. Each reactant and product is at its lowest found, in a cell of its own with the whole layer.", "the_layer_alone_in_rev-vdW-DF2": {"copies_by_their_bonds": {"Al to 4 Al and 1 Ti": 12, "Al to 1 Al": 12}, "contacts_of_bonding_length_between_copies": {"Al–Al": 72}}, "search": "The learned potential PET-MAD began 18 scans and 40 guesses with the bonds half made, and refined the lowest. DFT tried 1 of its lowest paths, and a lower one may exist. Moves between sites are taken to be faster than the step.", "known_errors": ["Against 15 barriers of small molecules on Ru, Rh, Ir and NiAl, derived from measurements (three are those of functionals that match molecular beams, one of them RPBE), the mean absolute error was 0.41 eV (46% of the mean size) in rev-vdW-DF2, 0.50 (55%) in r²SCAN+rVV10, 0.35 (39%) in optB88-vdW and 0.16 (18%) in RPBE. On average rev-vdW-DF2 put the 7 from the gas 0.56 eV (77%) too low, the 5 splittings on the surface 0.29 eV (31%) too low and the 3 recombinations 0.28 eV (22%) too high. In rev-vdW-DF2, 29 differences between them of over 0.2 eV (0.87 on average) were 58% off, and 86% had the right sign. So rev-vdW-DF2 missed our pass mark (0.2 eV and 25%, with differences under 50% off and 85% right in sign). RPBE met it. Trends between faces are barely tested. No measured case had a halogen, a precursor or a large ligand, or was on Mo or a silicide.", "That check is of clean faces. Among spectators only two values were checked, water's binding among O on Ru and CO's barrier to burning among O on Rh (with 0.44 of a layer, against the measured 0.5), and the mean absolute error was 0.18 eV (20% of the mean size) in rev-vdW-DF2, 0.33 (37%) in r²SCAN+rVV10, 0.18 (21%) in optB88-vdW and 0.27 (30%) in RPBE. These are too few for a pass.", "A lower arrangement may exist. A fragment that is no step's reactant has seldom had such a start.", "Of 161 random states and tops on covered faces, a search twice as long from another seed found one lower by over 0.1 eV for 29 (18%), by 1.12 eV at most, and only a higher one for 25. It found one for 1 of the 2 that had none.", "In 14 random cases with no spin in the narrower cells, VASP's r²SCAN+rVV10 gave the saddles' heights over their two ends within 0.008 eV of this program's on average (1.0% of their mean size), and 0.04 eV at worst."], "outcome": "The top is a saddle that was converged on DFT's forces, with a negative curvature along its mode. DFT relaxations from its two sides gave the structures before and after it. Those could stop at 0.05 eV/Å, so either may be a shelf and no true minimum.", "top_above_the_reactants_eV": {"covered": {"rev-vdW-DF2": 0.84, "r²SCAN+rVV10": 0.94, "optB88-vdW": 0.79, "RPBE": 0.95, "range": "0.16 eV, 18% of their mean size (0.15 eV without RPBE)"}, "clean": {"rev-vdW-DF2": 1.06, "r²SCAN+rVV10": 1.19, "optB88-vdW": 1.08, "RPBE": 1.25}}, "top_above_the_free_molecule_eV": {"covered": {"rev-vdW-DF2": -0.27, "r²SCAN+rVV10": -0.28, "optB88-vdW": -0.35, "RPBE": 0.49, "range": "0.84 eV, 242% of their mean size (0.08 eV without RPBE)", "signs": "differ, but only by RPBE's"}, "clean": {"rev-vdW-DF2": -0.09, "r²SCAN+rVV10": -0.07, "optB88-vdW": -0.11, "RPBE": 0.69}}, "top_above_the_products_eV": {"covered": {"rev-vdW-DF2": 1.22, "r²SCAN+rVV10": 1.36, "optB88-vdW": 1.23, "RPBE": 1.09, "range": "0.27 eV, 22% of their mean size (0.14 eV without RPBE)"}, "clean": {"rev-vdW-DF2": 1.46, "r²SCAN+rVV10": 1.52, "optB88-vdW": 1.5, "RPBE": 1.32}}, "reaction_energy_eV": {"covered": {"rev-vdW-DF2": -0.38, "r²SCAN+rVV10": -0.41, "optB88-vdW": -0.44, "RPBE": -0.14, "range": "0.30 eV, 88% of their mean size (0.06 eV without RPBE)", "signs": "agree"}, "clean": {"rev-vdW-DF2": -0.39, "r²SCAN+rVV10": -0.34, "optB88-vdW": -0.42, "RPBE": -0.08}}, "rise_of_the_top_from_the_clean_face_eV": {"rev-vdW-DF2": -0.18, "r²SCAN+rVV10": -0.21, "optB88-vdW": -0.24, "RPBE": -0.2, "range": "0.06 eV, 29% of their mean size (0.06 eV without RPBE)", "signs": "agree"}, "rates": {"about": "By transition-state theory, at kT/h over the highest in free energy of the top and the two sides, with no tunnelling, diffusion or count of equivalent paths. Where two fragments meet, a constant is per site, and is to be multiplied by both coverages. The adsorbate's atoms vibrate harmonically on a rigid slab, with imaginary modes and those under 50 cm⁻¹ raised to that, which understates the entropy of what is loosely bound. They leave out the layer's own vibrations and the entropy of its arrangements.", "°C": [200, 300, 400], "forward": {"rev-vdW-DF2_zero_point_change_to_the_top_eV": -0.26, "rev-vdW-DF2_prefactor_over_the_top_at_300_°C_per_s": "8.3e+12", "log10_rate_constant_per_s": {"rev-vdW-DF2": [6.7, 7.8, 8.7], "r²SCAN+rVV10": [5.5, 6.9, 7.9], "optB88-vdW": [7.2, 8.3, 9.0], "RPBE": [5.5, 6.9, 7.8], "range": [1.7, 1.4, 1.2], "range_without_RPBE": [1.7, 1.4, 1.1]}}, "backward": {"rev-vdW-DF2_zero_point_change_to_the_top_eV": -0.06, "rev-vdW-DF2_prefactor_over_the_top_at_300_°C_per_s": "6.3e+13", "log10_rate_constant_per_s": {"rev-vdW-DF2": [1.4, 3.6, 5.2], "r²SCAN+rVV10": [-0.1, 2.4, 4.2], "optB88-vdW": [1.3, 3.5, 5.1], "RPBE": [2.8, 4.8, 6.2], "range": [2.9, 2.4, 2.0], "range_without_RPBE": [1.5, 1.2, 1.0]}}, "from_the_gas": {"about": "Of an ideal gas that is trapped at every collision, and then either leaves or takes this step, on 15 sites a nm².", "collisions_per_site_and_s_at_10_Pa": [12000.0, 11000.0, 10000.0], "log10_chance_per_collision": {"rev-vdW-DF2": [-0.1, -0.3, -0.5], "r²SCAN+rVV10": [-0.1, -0.2, -0.5], "optB88-vdW": [0.0, -0.1, -0.2], "RPBE": [-7.4, -6.6, -6.1], "range": [7.4, 6.5, 5.9], "range_without_RPBE": [0.1, 0.2, 0.3]}}}, "in_rev-vdW-DF2": {"apart": {"HN(CH3)2*": "N to 1 Al", "N(CH3)2*": "N to 2 Al", "H*": "H to 2 Al"}, "along_the_path": {"before": {"eV_against_the_top_on_the_structures_mesh": -0.84, "parting_N5–H6_Å": 1.03, "bonded": "N to 1 Al"}, "top": {"eV_against_the_top_on_the_structures_mesh": 0.0, "parting_N5–H6_Å": 1.59, "bonded": "N to 1 Al; H to 1 Al"}, "after": {"eV_against_the_top_on_the_structures_mesh": -1.2, "parting_N5–H6_Å": 2.96, "bonded": "N to 2 Al; H to 2 Al"}}, "at_the_top": {"bonds_to_the_slab_Å": {"N5–Al(l)": [1.9], "H6–Al(l)": [1.77]}, "own_bonds_Å": {"C1–N5": 1.46, "N5–C7": 1.46}, "bader_charge_e": -1.02, "bader_charges_e": {"C1": 0.32, "N5": -1.26, "C7": 0.32}, "work_function_eV": {"the_layer_alone": 4.44, "with_it": 4.11}, "wavenumbers_cm-1": "864i 61 86 105 169 180 192 246 341 490 772 891 925 1035 1063 1112 1141 1214 1382 1408 1411 1424 1432 1451 2887 2888 2935 2942 2960 2962", "structure_Å": "C1 0.00 0.00 5.54; H2 -0.87 0.31 4.94; H3 0.06 0.67 6.42; H4 -0.19 -1.03 5.91; N5 1.22 0.08 4.75; H6 1.25 1.57 4.18; C7 2.43 -0.08 5.55; H8 2.42 0.63 6.40; H9 2.52 -1.10 5.96; H10 3.32 0.14 4.95; Al(l) 1.21 -0.50 2.94; Al(l) 1.23 2.84 2.96"}}, "run_times": ["a search for a fragment's layers with the learned potential PET-MAD (114 atoms): 3,559 s on 16 vCPUs (AMD EPYC).", "anneals by molecular dynamics, and relaxations with a learned potential, and not DFT (108 atoms): 106 s on one shared H100.", "relaxations with a learned potential, and not DFT (108 atoms): 1 s on one shared H100.", "rev-vdW-DF2 relaxation of a slab in our DFT code, 2 runs (108 atoms): 40 to 96 s each on 16 vCPUs (AMD EPYC, Intel Xeon).", "rev-vdW-DF2 single point on a slab in our DFT code, with a search for lower electronic states, 4 runs (108 to 118 atoms): 56 to 735 s each on 16 vCPUs (AMD EPYC, Intel Xeon).", "a search for a fragment's poses with the learned potential PET-MAD (118 atoms): 1,067 s on 16 vCPUs (Intel Xeon).", "a search for a step's saddles with the learned potential PET-MAD (118 atoms): 1,631 s on 16 vCPUs (Intel Xeon).", "rev-vdW-DF2 search for a saddle and its ends in our DFT code, with the learned potential PET-MAD choosing the steps (118 atoms): 632 s on 16 vCPUs (AMD EPYC).", "r²SCAN+rVV10 single point on a slab in our DFT code, with a search for lower electronic states, 2 runs (108 to 118 atoms): 217 to 615 s each on 16 vCPUs (AMD EPYC, Intel Xeon).", "optB88-vdW single point on a slab in our DFT code, with a search for lower electronic states, 2 runs (108 to 118 atoms): 52 to 81 s each on 16 vCPUs (AMD EPYC, Intel Xeon).", "RPBE single point on a slab in our DFT code, with a search for lower electronic states, 2 runs (108 to 118 atoms): 58 to 77 s each on 16 vCPUs (AMD EPYC, Intel Xeon).", "rev-vdW-DF2 force constants of an adsorbate by finite differences in our DFT code, 2 runs (118 atoms): 472 to 581 s each on 16 vCPUs (AMD EPYC)."]}